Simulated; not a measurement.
{"step": "CH3NCH* → CH2NCH* + H*", "face": "IrAl(110)", "about": "Part of a network of reactions for the thermal atomic layer deposition of IrAl on itself. The slab was cut from the crystal at rev-vdW-DF2's lattice (a = 3.006 Å), and is 6.5 Å thick, with its lowest 50% of atoms held and Al and Ir outermost. In rev-vdW-DF2 it had the lowest surface energy, by only 1 to 3%, of 8 endings of 5 low-index faces that aren't polar, each in its smallest cell, at chemical potentials midway between those of the film's equilibria with its two neighbouring solids. In rev-vdW-DF2's tests of this slab with Cl, CO and an adatom, a finer k-mesh than the energies' moved an energy of adsorption by up to 0.04 eV (2.2%), a wider cell (where the site was the same) by 0.02 eV (1.0%), and more held layers by 0.08 eV (4.1%), where the percentages are of those energies' mean size.", "method": "Plane-wave PAW DFT in our DFT code. rev-vdW-DF2 made the structures and vibrations, from starts that learned potentials proposed, and r²SCAN+rVV10, optB88-vdW and RPBE are single points on those structures. optB88-vdW is close kin to rev-vdW-DF2, so their agreement shows little, and RPBE has no dispersion, so it binds large fragments too weakly. A star marks what is adsorbed. Each fragment is alone in its cell on a clean face, where a film that grows is crowded and rough. Energies are electronic, with no zero-point energy unless they say so. The slab is Al32Ir32, with its lowest 32 atoms held, in a cell of 1.02 nm² by 22.5 Å, with a dipole correction. Its k-mesh is 2×2 shifted for structures and 3×3 for energies, which are extrapolated from a Gaussian smearing of 0.2 eV. Each energy had a search for lower electronic states. rev-vdW-DF2's also tested for a magnet, and the other methods have spin only where it found one. Wavenumbers are with the slab held still, so by the reduced mass the stretch of a bond to one of its atoms is too low, by up to about half where that atom is much the lighter. Reactants and products are each at their lowest found, and apart, from runs that aren't among those timed here. Atoms count as bonded within 1.22 times the sum of their covalent radii plus 0.1 Å, and hollows of different stacking aren't told apart.", "search": "The learned potential PET-MAD began 18 scans and 40 guesses with the bonds half made, and refined the lowest, which it also tried at 24 other places. Another learned potential climbed from 32 copies of the lowest tops. DFT tried 3 of the lowest paths, and a lower one may exist. Moves between sites and conformers are taken to be faster than the step. One calculator jumped between all these structures, which is the likely cause of any warning on its trajectory's energy.", "known_errors": ["Against 15 barriers of small molecules on Ru, Rh, Ir and NiAl, derived from measurements (three are those of functionals that match molecular beams, one of them RPBE), the mean absolute error was 0.41 eV (46% of the mean size) in rev-vdW-DF2, 0.50 (55%) in r²SCAN+rVV10, 0.35 (39%) in optB88-vdW and 0.16 (18%) in RPBE. On average rev-vdW-DF2 put the 7 from the gas 0.56 eV (77%) too low, the 5 splittings on the surface 0.29 eV (31%) too low and the 3 recombinations 0.28 eV (22%) too high. In rev-vdW-DF2, 29 differences between them of over 0.2 eV (0.87 on average) were 58% off, and 86% had the right sign. So rev-vdW-DF2 missed our pass mark (0.2 eV and 25%, with differences under 50% off and 85% right in sign). RPBE met it. Trends between faces are barely tested. No measured case had a halogen, a precursor or a large ligand, or was on Mo or a silicide.", "A random 162 steps were searched again on PET-MAD alone, about three times as hard and from another seed. In rev-vdW-DF2 its top was over 0.1 eV lower (about 14% of a typical barrier) in 24, and that much higher in 11. Only 10 of the lower ones were converged saddles that lead to the products, and those were at most 0.5 eV lower.", "As a test of the program alone, VASP made r²SCAN+rVV10 single points on the same structures for 1099 steps of smaller fragments without spin. Its barriers differed from our DFT code's by a mean 0.004 eV (0.6% of their mean size), and by at most 0.03."], "outcome": "The top is a saddle that was converged on DFT's forces, with a negative curvature along its mode. DFT relaxations from its two sides gave the structures before and after it. Those could stop at 0.05 eV/Å, so either may be a shelf and no true minimum.", "top_above_the_reactants_eV": {"rev-vdW-DF2": 1.09, "r²SCAN+rVV10": 1.12, "optB88-vdW": 1.07, "RPBE": 1.24, "range": "0.17 eV, 15% of their mean size (0.05 eV without RPBE)"}, "reaction_energy_eV": {"rev-vdW-DF2": 0.35, "r²SCAN+rVV10": 0.38, "optB88-vdW": 0.36, "RPBE": 0.44, "range": "0.09 eV, 24% of their mean size (0.03 eV without RPBE)", "signs": "agree"}, "rates": {"about": "By transition-state theory, at kT/h over the highest in free energy of the top and the two sides, with no tunnelling, diffusion or count of equivalent paths. Where two fragments meet, a constant is per site, and is to be multiplied by both coverages. The adsorbate's atoms vibrate harmonically on a rigid slab, with imaginary modes and those under 50 cm⁻¹ raised to that, which understates the entropy of what is loosely bound.", "°C": [200, 300, 400], "forward": {"rev-vdW-DF2_zero_point_change_to_the_top_eV": -0.17, "rev-vdW-DF2_prefactor_over_the_top_at_300_°C_per_s": "1.2e+12", "log10_rate_constant_per_s": {"rev-vdW-DF2": [2.3, 4.0, 5.2], "r²SCAN+rVV10": [1.9, 3.7, 5.0], "optB88-vdW": [2.5, 4.2, 5.4], "RPBE": [0.6, 2.6, 4.1], "range": [1.9, 1.6, 1.3], "range_without_RPBE": [0.6, 0.5, 0.4]}}, "backward": {"rev-vdW-DF2_zero_point_change_to_the_top_eV": -0.03, "rev-vdW-DF2_prefactor_over_the_top_at_300_°C_per_s": "1.5e+12", "log10_rate_constant_per_s": {"rev-vdW-DF2": [4.7, 6.0, 6.9], "r²SCAN+rVV10": [4.6, 5.9, 6.9], "optB88-vdW": [5.0, 6.2, 7.1], "RPBE": [3.9, 5.3, 6.3], "range": [1.1, 0.9, 0.8], "range_without_RPBE": [0.4, 0.3, 0.2]}}}, "in_rev-vdW-DF2": {"apart": {"CH3NCH*": "C to 1 Ir; N to 1 Ir", "CH2NCH*": "C to 1 Al and 2 Ir; N to 1 Al", "H*": "H to 1 Ir"}, "along_the_path": {"before": {"eV_against_the_top_on_the_structures_mesh": -1.08, "parting_C4–H7_Å": 1.1, "bonded": "C to 1 Ir; N to 1 Al"}, "top": {"eV_against_the_top_on_the_structures_mesh": 0.0, "parting_C4–H7_Å": 1.81, "bonded": "C to 1 Ir; N to 1 Al; H to 1 Ir"}, "after": {"eV_against_the_top_on_the_structures_mesh": -0.28, "parting_C4–H7_Å": 3.08, "bonded": "C to 1 Ir; N to 1 Al; H to 1 Ir"}}, "at_the_top": {"bonds_to_the_slab_Å": {"C1–Ir(s)": [1.98], "N3–Al(s)": [1.98], "H7–Ir(s)": [1.69]}, "own_bonds_Å": {"C1–H2": 1.11, "C1–N3": 1.36, "N3–C4": 1.34, "C4–H5": 1.09, "C4–H6": 1.1}, "bader_charge_e": -0.63, "bader_charges_e": {"C1": 0.22, "H2": 0.04, "N3": -1.41, "C4": 0.49, "H5": 0.08, "H6": 0.06, "H7": -0.1}, "work_function_eV": {"clean": 5.22, "with_it": 4.53}, "d_band_centre_of_the_bonded_atoms_when_clean_eV": -1.69, "largest_move_of_a_slab_atom_Å": 0.17, "wavenumbers_cm-1": "332i 155 174 284 324 406 462 603 692 723 816 843 1060 1183 1267 1272 1448 1530 2923 2993 3128", "structure_Å": "C1 0.00 0.00 1.68; H2 -0.56 -0.52 2.47; N3 1.33 0.14 1.90; C4 2.04 -0.63 2.73; H5 3.09 -0.40 2.87; H6 1.53 -1.27 3.46; H7 2.47 -1.82 1.44; Ir(s) -0.73 0.49 -0.10; Al(s) 2.03 0.54 0.09; Ir(s) 2.81 -2.06 -0.19"}}, "run_times": ["a search for a fragment's poses with the learned potential PET-MAD (71 atoms): 322 s on 16 vCPUs (AMD EPYC).", "a search for a step's saddles with the learned potential PET-MAD (71 atoms): 1,168 s on 16 vCPUs (Intel Xeon).", "rev-vdW-DF2 search for a saddle and its ends in our DFT code, with the learned potential PET-MAD choosing the steps (71 atoms): 439 s on 16 vCPUs (AMD EPYC).", "rev-vdW-DF2 relaxation of a slab in our DFT code (64 atoms): 18 s on 16 vCPUs (AMD EPYC).", "rev-vdW-DF2 single point on a slab in our DFT code, with a search for lower electronic states, 3 runs (64 to 71 atoms): 18 to 540 s each on 16 vCPUs (AMD EPYC, Intel Xeon).", "r²SCAN+rVV10 single point on a slab in our DFT code, with a search for lower electronic states, 2 runs (64 to 71 atoms): 67 to 82 s each on 16 vCPUs (AMD EPYC).", "optB88-vdW single point on a slab in our DFT code, with a search for lower electronic states, 2 runs (64 to 71 atoms): 24 to 80 s each on 16 vCPUs (AMD EPYC, Intel Xeon).", "RPBE single point on a slab in our DFT code, with a search for lower electronic states, 2 runs (64 to 71 atoms): 18 to 25 s each on 16 vCPUs (AMD EPYC).", "searches for saddles and their ends with a learned potential, and not DFT (71 atoms): 10 s on one shared H100.", "rev-vdW-DF2 force constants of an adsorbate by finite differences in our DFT code, 2 runs (71 atoms): 521 to 1,330 s each on 16 vCPUs (Intel Xeon)."]}